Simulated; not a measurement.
{"formula": "AuSe", "space_group": "C2/m", "property": "relaxed structure and ground state", "method": {"name": "PBEsol", "program": "dft", "in_general": "The crystal is relaxed with density functional theory in a plane-wave PAW code, using PBEsol, a GGA functional, with spin. DFT starts from a learned potential's guess (PET-MAD or PET-OMat) where that lies near the starting structure, and from the starting structure too where the guess goes far. A few collinear magnetic orders are tried wherever a moment survives, and the relaxation keeps the starting symmetry unless such an order lowers it. All this is at 0 K, for perfectly ordered crystals, without zero-point energy, spin–orbit coupling, a Hubbard U or long-range dispersion forces.", "caveats": ["Another known form has the same space group, so a measurement may be of that."]}, "values": {"volume_Å3_per_atom": 22.3, "density_g_per_cm3": 10.27, "formation_energy_eV_per_atom": -0.056, "band_gap_eV": 0.0, "magnetic_order": "none"}, "structure": {"cell": {"a": 7.886, "b": 3.728, "c": 6.427, "beta": 109.23}, "sites": [["Au", "2a", 0, 0, 0], ["Au", "2d", 0, 0.5, 0.5], ["Se", "4i", 0.1681, 0, 0.7416]], "relaxed_in": "PBEsol", "starting_structure": "a measured one from the Crystallography Open Database", "before_relaxation": {"space_group": "C2/m", "cell": {"a": 8.355, "b": 3.663, "c": 6.262, "beta": 106.03}, "sites": [["Au", "2a", 0, 0, 0], ["Au", "2d", 0, 0.5, 0.5], ["Se", "4i", 0.162, 0, 0.732]]}}, "measured": ["Measured at an unlisted temperature: a = 8.355 Å, b = 3.663 Å, c = 6.262 Å and β = 106.03° (Rabenau and Schulz, Journal of the Less Common Metals, 1976; COD 1510294). The relaxed volume is 3.1% smaller. In the measured cell, the relaxed fractional coordinates put every atom within 0.07 Å of its measured place."], "notes_on_the_results": {"notes": ["Relaxed AuSe: space group C2/m, 4 atoms in the primitive cell, 22.30 Å³ per atom, 10.27 g/cm³", "Neighbours: Au1 has 6 Se (2 at 2.44 and 4 at 3.20 Å, the nearest two 180° apart). Au2 has 6 Se (4 at 2.51 and 2 at 3.46 Å) [AuSe₄ square, angles 84 to 96°]. Se has 6 Au (3 at 2.44 to 2.51 and 3 at 3.20 to 3.46 Å). The shortest Au–Au distance is 3.71 Å.", "The strongest bonds, judged by their lengths, form layers, but the longer bonds between those, of which the shortest is Au–Se at 3.20 Å, add up to enough for the network to count as three-dimensional. They wouldn't if all were about 0.1 Å longer, so calling it three-dimensional says little about how firmly the layers hold.", "Formation energy: −0.056 eV per atom, from fcc Au (space group Fm-3m) and trigonal Se (space group P3_121).", "Magnetism: no moments. No lower state came from starting with parallel spins.", "Band gap (PBEsol): none, so it is a metal. Its electrons could fill whole bands, but these overlap the next by at least 0.73 eV. The density of states at the Fermi level, averaged over about 0.1 eV, is 0.14 per eV per atom."]}, "run_times": {"this_calculation": ["PBEsol single point, 4 runs (4 atoms): from 4 s (98 k-points, spin-polarised) to 8 s (400 k-points, spin-polarised, light settings) on 4 vCPUs (AMD EPYC), summing to 25 s.", "PBEsol relaxation, 2 runs (4 atoms, 400 k-points): 6 s (2 steps) and 13 s (10 steps) on 4 vCPUs (AMD EPYC).", "PBEsol relaxation (4 atoms, 2,700 k-points, 7 steps): 23 s on 16 vCPUs (AMD EPYC).", "PBEsol single point with band energies, 3 runs (4 atoms, 576 k-points): from 8 s (bands at 37 k-points) to 15 s (bands at 714 k-points) on 4 vCPUs (AMD EPYC), summing to 32 s.", "PBEsol single point with band energies (4 atoms, 576 k-points, bands at 2,359 k-points): 13 s on 16 vCPUs (AMD EPYC).", "Together these used 15 vCPU-minutes."]}}